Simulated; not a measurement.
{"formula": "Ba4AlSb4", "space_group": "P4_2/nmc", "property": "relaxed structure and formation energy", "method": {"name": "r²SCAN+rVV10", "program": "dft"}, "notes": ["A learned potential took the relaxation's first steps, and DFT finished it. No distortion of lower symmetry was looked for, except any that an order of spins or orbitals brings, so the crystal may be unstable against one.", "The values with spin–orbit coupling rest on a further run, with no atom moved. All the others leave it out.", "The hull is built from a list of measured and predicted phases of these elements, in the same method. Most of those were relaxed by a learned potential and then loosely by DFT, which in a few left the potential's cell as it was.", "The states at the Fermi level are averaged over about 0.1 eV.", "The formation energy is relative to bcc Ba, fcc Al and rhombohedral Sb.", "Our list of phases has no other structure of this formula, so none was compared."], "values": {"formation_energy_eV_per_atom": -1.102, "energy_above_hull_meV_per_atom": 53, "cohesive_energy_eV_per_atom": 3.75, "band_gap_eV": 0.0, "states_at_fermi_level_per_eV_per_atom": 0.68, "unenhanced_sommerfeld_coefficient_mJ_per_K2_per_mol_of_atoms": 1.6, "density_g_per_cm3": 4.96, "volume_Å3_per_atom": 39.58, "magnetic_order": "none", "formation_energy_with_spin_orbit_eV_per_atom": -1.111, "band_gap_with_spin_orbit_eV": 0.0, "states_at_fermi_level_with_spin_orbit_per_eV_per_atom": 0.57, "dimensions_of_bonding": 3, "is_polar": false, "nearest_neighbours_Å": {"Al–Sb": 2.71, "Ba–Al": 3.44}, "neighbours": {"Ba": "1 Al at 3.44 Å and 6 Sb (3 at 3.56, 2 at 3.58 and 1 at 3.67 Å)", "Al": "4 Sb at 2.71 Å and 4 Ba at 3.44 Å", "Sb": "1 Al at 2.71 Å and 6 Ba (3 at 3.56, 2 at 3.58 and 1 at 3.67 Å)"}, "lowest_mixture_of_other_formulas": [{"formula": "Ba3AlSb3", "space_group": "Cmce", "share_of_atoms": 0.778, "formation_energy_eV_per_atom": -1.136, "structure_is_from": "the Materials Project"}, {"formula": "Ba5Sb4", "space_group": "Cmce", "share_of_atoms": 0.125, "formation_energy_eV_per_atom": -1.316, "structure_is_from": "the Materials Project"}, {"formula": "Ba3Sb4", "space_group": "Fdd2", "share_of_atoms": 0.097, "formation_energy_eV_per_atom": -1.104, "structure_is_by_analogy": true}], "energy_above_that_mixture_meV_per_atom": 53}, "structure": {"origin_choice": 2, "cell": {"a": 9.954, "c": 7.19}, "sites": [["Ba", "8g", 0.25, 0.0158, 0.5552], ["Al", "2a", 0.75, 0.25, 0.75], ["Sb", "8g", 0.25, 0.52, 0.0474]], "relaxed_in": "r²SCAN+rVV10", "before_relaxation": {"source": "a calculated one from the Alexandria database", "space_group": "P4_2/nmc", "origin_choice": 2, "cell": {"a": 10.056, "c": 7.253}, "sites": [["Ba", "8g", 0.25, 0.015, 0.5534], ["Al", "2a", 0.75, 0.25, 0.75], ["Sb", "8g", 0.25, 0.5198, 0.0467]]}}, "notes_on_the_results": {"notes": ["No lower state came from starting with parallel or opposed spins."], "on_the_method": {"known_error": "On compounds with a large volume per atom in our tests, it missed measured formation enthalpies by 0.06 eV per atom and volumes by 1.7% on average. Its competing phases and elements may have used any of our builds. Put on one zero, their energies agreed within 0.13 meV per atom in nine of ten, but about one magnetic run in fifty ended in another state."}}, "run_times": {"relaxation_and_ground_state": ["The learned potential PET-MAD, first guess at the structure, which DFT may not use (18 atoms): 10 s on 4 vCPUs (AMD EPYC).", "r²SCAN+rVV10 single point, 2 runs (18 atoms): 32 s (54 k-points, light settings) and 35 s (16 k-points, spin-polarised) on 4 vCPUs (Intel Xeon).", "r²SCAN+rVV10 single point, 7 runs (18 atoms, 54 k-points, spin-polarised, light settings): 11 to 30 s each on 16 vCPUs, summing to 2.6 min.", "r²SCAN+rVV10 relaxation, 2 runs (18 atoms): 13 s (54 k-points, 5 steps) and 24 s (175 k-points, 2 steps) on 16 vCPUs.", "r²SCAN+rVV10 single point with band energies (18 atoms, 72 k-points, bands at 60 k-points): 17 s on 16 vCPUs (AMD EPYC).", "r²SCAN+rVV10 single point with density of states (18 atoms, 36 k-points, 288-point k-mesh for the density of states): 12 s on 16 vCPUs (AMD EPYC).", "r²SCAN+rVV10+SOC single point with density of states (18 atoms, 36 k-points, 288-point k-mesh for the density of states): 54 s on 16 vCPUs (Intel Xeon).", "Together these used 78 vCPU-minutes."]}}